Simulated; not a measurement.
{"formula": "Ba2Co(SeO3)2Cl2", "space_group": "Pnnm", "property": "phonon spectrum", "method": {"name": "harmonic phonons by finite displacements in r²SCAN+U", "program": "The DFT code for the forces and phonopy 4.13 for the interpolation, with our own scripts for the force constants and sums", "known_error": "In our tests of r²SCAN on magnetic insulators, mostly with a U, the highest optical frequency at Γ, without any longitudinal shift, was typically 1% from the measured one and at worst 35% (17 crystals), and the entropy, which lacks the spins' part, up to 22% too low (4)."}, "notes": ["The force constants are from frozen waves at 8 distinct wavevectors, on a superlattice that is at least 10 Å across.", "Its magnetic state has less symmetry than its space group, as has any distortion that comes with it, which can split modes, and where it makes two kinds of one named point, the softer is listed.", "The LO–TO splitting is from Born charges and ε∞ found by perturbation theory with PBEsol+U, on the crystal as relaxed in PBEsol+U, with a U of 3.32 eV on Co, so the longitudinal modes and the highest frequency are less sure than the rest.", "The optical frequencies at Γ are without the shift of the longitudinal modes.", "The sums over the modes are given whether or not the crystal survives to each temperature, and leave out anharmonicity, thermal expansion and the spins' part.", "An instability between the calculated wavevectors could be missed, as could a weak one to a uniform strain.", "The Debye temperature is that of a Debye spectrum with the same mean frequency, and can lie far from the usual one, which rests on the sound waves.", "The dispersion's lines are in the reciprocal axes of the conventional cell, and run from Γ up to the wave that doubles the primitive cell. A point with * is interpolated, which is least sure for the lowest branches, and can make a real mode imaginary. At ζ = 0 the longitudinal modes have their shift for that direction.", "Wavevectors q are in the reciprocal axes of the conventional cell.", "The remaining notes are on the crystal's structure and ground state.", "In our tests on oxides, the gap in r²SCAN with a U missed measured ones by 0.5 eV on average, and was about as often too wide as too narrow.", "r²SCAN+U can choose the wrong magnetic order, or give one to a crystal that really has none."], "values": {"has_imaginary_modes": false, "highest_frequency_cm-1": 843, "optical_frequencies_at_gamma_cm-1": [47, 52, 60, 64, 67, 68, 73, 79, 80, 84, 93, 96, 96, 102, 103, 108, 109, 113, 117, 120, 122, 126, 132, 135, 139, 140, 141, 149, 152, 160, 166, 167, 168, 170, 171, 172, 173, 177, 178, 181, 185, 216, 217, 222, 230, 252, 252, 255, 258, 260, 262, 375, 384, 386, 387, 393, 401, 416, 416, 497, 503, 509, 525, 653, 656, 667, 670, 729, 738, 742, 754, 822, 824, 828, 832], "highest_longitudinal_frequency_at_gamma_cm-1": 843, "frequencies_at_zone_boundary_cm-1": {"q = (0, 1/2, 0)": [27, 27, 31, 31, 48, 48, 70, 70, 72, 72, 76, 76, 83, 83, 101, 101, 101, 101, 109, 109, 115, 115, 130, 130, 137, 137, 137, 137, 138, 138, 157, 157, 162, 162, 167, 167, 172, 172, 173, 173, 178, 178, 186, 186, 216, 216, 226, 226, 253, 253, 260, 260, 262, 262, 379, 379, 387, 387, 400, 400, 416, 416, 505, 505, 527, 527, 654, 654, 669, 669, 732, 732, 750, 750, 825, 825, 835, 835], "q = (1/2, 1/2, 0)": [40, 40, 58, 58, 60, 60, 64, 64, 84, 84, 88, 88, 88, 88, 91, 91, 102, 102, 109, 109, 119, 119, 126, 126, 133, 133, 136, 136, 137, 137, 148, 148, 153, 153, 163, 163, 170, 170, 180, 180, 181, 181, 193, 193, 216, 216, 226, 226, 257, 257, 260, 260, 261, 261, 387, 387, 387, 387, 393, 393, 416, 416, 498, 498, 514, 514, 655, 655, 669, 669, 755, 755, 758, 758, 822, 822, 836, 836], "q = (1/2, 0, 0)": [50, 50, 55, 55, 56, 56, 62, 62, 80, 80, 87, 87, 88, 88, 95, 95, 107, 107, 109, 109, 117, 117, 128, 128, 132, 132, 132, 132, 136, 136, 148, 148, 158, 158, 163, 163, 168, 168, 180, 180, 181, 181, 193, 193, 216, 216, 226, 226, 256, 256, 261, 261, 262, 262, 387, 387, 388, 388, 393, 393, 416, 416, 497, 497, 513, 513, 655, 655, 669, 669, 751, 751, 762, 762, 822, 822, 835, 835], "q = (0, 0, 1/2)": [57, 57, 64, 64, 72, 72, 79, 79, 84, 84, 89, 89, 89, 89, 98, 98, 100, 100, 118, 118, 120, 120, 126, 126, 132, 132, 135, 135, 146, 146, 153, 153, 157, 157, 167, 167, 169, 169, 185, 185, 197, 197, 205, 205, 207, 207, 209, 209, 244, 244, 288, 288, 295, 295, 366, 366, 384, 384, 420, 420, 423, 423, 479, 479, 498, 498, 701, 701, 716, 716, 721, 721, 750, 750, 820, 820, 824, 824], "q = (1/2, 0, 1/2)": [57, 57, 64, 64, 65, 65, 76, 76, 79, 79, 84, 84, 96, 96, 104, 104, 106, 106, 108, 108, 108, 108, 111, 111, 130, 130, 134, 134, 147, 147, 153, 153, 156, 156, 168, 168, 169, 169, 183, 183, 202, 202, 207, 207, 210, 210, 215, 215, 242, 242, 286, 286, 301, 301, 365, 365, 381, 381, 418, 418, 422, 422, 483, 483, 495, 495, 700, 700, 718, 718, 723, 723, 741, 741, 820, 820, 826, 826], "q = (1/2, 1/2, 1/2)": [57, 57, 64, 64, 66, 66, 75, 75, 78, 78, 89, 89, 94, 94, 101, 101, 104, 104, 108, 108, 109, 109, 111, 111, 129, 129, 139, 139, 147, 147, 149, 149, 157, 157, 167, 167, 170, 170, 183, 183, 206, 206, 207, 207, 208, 208, 214, 214, 242, 242, 286, 286, 300, 300, 365, 365, 381, 381, 418, 418, 423, 423, 483, 483, 495, 495, 700, 700, 716, 716, 727, 727, 739, 739, 820, 820, 826, 826], "q = (0, 1/2, 1/2)": [58, 58, 63, 63, 73, 73, 77, 77, 84, 84, 88, 88, 89, 89, 97, 97, 104, 104, 120, 120, 120, 120, 122, 122, 132, 132, 142, 142, 143, 143, 154, 154, 158, 158, 164, 164, 169, 169, 184, 184, 197, 197, 204, 204, 209, 209, 210, 210, 244, 244, 288, 288, 295, 295, 366, 366, 384, 384, 421, 421, 422, 422, 479, 479, 498, 498, 702, 702, 711, 711, 727, 727, 747, 747, 821, 821, 823, 823]}, "dispersion_cm-1": {"(ζ, 0, 0)": {"ζ = 0": [0, 0, 0, 47, 52, 60, 64, 67, 68, 73, 79, 80, 84, 93, 96, 98, 103, 108, 108, 109, 113, 117, 120, 126, 128, 132, 135, 139, 140, 141, 149, 152, 160, 166, 168, 170, 171, 171, 172, 173, 177, 181, 185, 211, 216, 217, 222, 230, 251, 252, 255, 258, 262, 280, 384, 385, 386, 387, 393, 401, 416, 416, 497, 503, 509, 528, 653, 656, 667, 670, 738, 742, 754, 769, 822, 824, 828, 843], "ζ = 1/4*": [30, 32, 48, 49, 52, 59, 65, 66, 72, 72, 75, 85, 88, 94, 97, 104, 108, 108, 109, 111, 112, 115, 122, 123, 123, 131, 133, 134, 140, 146, 150, 158, 160, 160, 164, 167, 168, 169, 170, 172, 181, 182, 192, 204, 216, 217, 224, 228, 253, 254, 257, 259, 262, 273, 385, 386, 387, 388, 392, 399, 416, 416, 497, 500, 509, 522, 654, 656, 668, 670, 744, 748, 757, 767, 822, 823, 829, 841], "ζ = 1/2": [50, 50, 55, 55, 56, 56, 62, 62, 80, 80, 87, 87, 88, 88, 95, 95, 107, 107, 109, 109, 117, 117, 128, 128, 132, 132, 132, 132, 136, 136, 148, 148, 158, 158, 163, 163, 168, 168, 180, 180, 181, 181, 193, 193, 216, 216, 226, 226, 256, 256, 261, 261, 262, 262, 387, 387, 388, 388, 393, 393, 416, 416, 497, 497, 513, 513, 655, 655, 669, 669, 751, 751, 762, 762, 822, 822, 835, 835]}, "(0, ζ, 0)": {"ζ = 0": [0, 0, 0, 47, 52, 60, 65, 67, 68, 73, 79, 80, 84, 93, 96, 96, 102, 103, 108, 109, 113, 120, 122, 126, 132, 133, 135, 139, 140, 147, 152, 160, 166, 166, 167, 168, 170, 171, 172, 173, 178, 178, 181, 187, 216, 217, 222, 230, 251, 255, 258, 260, 262, 263, 375, 384, 386, 387, 397, 401, 416, 416, 503, 509, 525, 526, 653, 656, 667, 670, 729, 740, 742, 754, 824, 828, 832, 836], "ζ = 1/4*": [14, 16, 24, 39, 45, 66, 67, 68, 68, 69, 77, 80, 82, 89, 96, 98, 103, 106, 107, 109, 114, 118, 126, 127, 134, 134, 135, 139, 139, 145, 153, 161, 163, 164, 166, 167, 171, 171, 173, 173, 178, 178, 183, 187, 216, 216, 223, 228, 252, 254, 259, 261, 262, 263, 376, 382, 386, 387, 398, 401, 416, 416, 503, 508, 526, 527, 653, 655, 668, 670, 729, 736, 746, 753, 824, 827, 833, 836], "ζ = 1/2": [27, 27, 31, 31, 48, 48, 70, 70, 72, 72, 76, 76, 83, 83, 101, 101, 101, 101, 109, 109, 115, 115, 130, 130, 137, 137, 137, 137, 138, 138, 157, 157, 162, 162, 167, 167, 172, 172, 173, 173, 178, 178, 186, 186, 216, 216, 226, 226, 253, 253, 260, 260, 262, 262, 379, 379, 387, 387, 400, 400, 416, 416, 505, 505, 527, 527, 654, 654, 669, 669, 732, 732, 750, 750, 825, 825, 835, 835]}, "(0, 0, ζ)": {"ζ = 0": [0, 0, 0, 47, 52, 60, 64, 67, 68, 73, 79, 80, 93, 96, 96, 102, 103, 103, 108, 109, 113, 117, 120, 122, 126, 135, 136, 139, 140, 141, 149, 152, 160, 166, 167, 168, 171, 172, 173, 177, 177, 178, 181, 185, 217, 222, 225, 230, 251, 252, 255, 258, 260, 306, 375, 384, 386, 387, 393, 401, 416, 417, 497, 503, 509, 525, 653, 656, 667, 729, 731, 738, 742, 754, 822, 824, 828, 832], "ζ = 1/4*": [32, 39, 58, 58, 60, 64, 67, 69, 80, 84, 84, 87, 91, 95, 99, 99, 103, 106, 108, 115, 116, 123, 124, 127, 135, 138, 139, 141, 143, 144, 151, 154, 160, 164, 165, 165, 168, 168, 172, 177, 178, 181, 186, 190, 219, 222, 223, 231, 246, 248, 268, 268, 278, 300, 369, 382, 383, 392, 401, 403, 420, 422, 487, 500, 501, 507, 671, 680, 693, 723, 730, 733, 746, 753, 820, 824, 826, 827], "ζ = 1/2": [57, 57, 64, 64, 72, 72, 79, 79, 84, 84, 89, 89, 89, 89, 98, 98, 100, 100, 118, 118, 120, 120, 126, 126, 132, 132, 135, 135, 146, 146, 153, 153, 157, 157, 167, 167, 169, 169, 185, 185, 197, 197, 205, 205, 207, 207, 209, 209, 244, 244, 288, 288, 295, 295, 366, 366, 384, 384, 420, 420, 423, 423, 479, 479, 498, 498, 701, 701, 716, 716, 721, 721, 750, 750, 820, 820, 824, 824]}}, "density_of_states": {"bin_width_cm-1": 50, "percent_of_modes": [2, 18, 19, 16, 8, 6, 0, 6, 4, 3, 2, 0, 0, 4, 5, 2, 5]}, "mean_frequency_cm-1": 282, "mean_frequency_by_element_cm-1": {"Ba": 90, "Co": 187, "Se": 254, "Cl": 146, "O": 416}, "debye_temperature_of_the_mean_frequency_K": 541, "widest_gap_cm-1": 125, "branch_groups": [{"branches": 54, "range_cm-1": [0, 306], "kinetic_energy_percent": {"O": 29, "Ba": 22, "Cl": 22, "Se": 16, "Co": 11}}, {"branches": 8, "range_cm-1": [364, 424], "kinetic_energy_percent": {"O": 90}}, {"branches": 4, "range_cm-1": [478, 528], "kinetic_energy_percent": {"O": 80, "Se": 17}}, {"branches": 8, "range_cm-1": [653, 769], "kinetic_energy_percent": {"O": 84, "Se": 16}}, {"branches": 4, "range_cm-1": [820, 843], "kinetic_energy_percent": {"O": 87, "Se": 13}}], "zero_point_energy_meV_per_atom": 52.4, "vibrational_free_energy_meV_per_atom": {"50 K": 52, "100 K": 49, "200 K": 33, "298 K": 8, "600 K": -106, "1000 K": -314}, "vibrational_entropy_J_per_K_mol_atoms": {"50 K": 3.2, "100 K": 9.7, "200 K": 20.3, "298 K": 28.0, "600 K": 43.5, "1000 K": 55.8}, "isochoric_heat_capacity_J_per_K_mol_atoms": {"50 K": 6.2, "100 K": 12.4, "200 K": 17.9, "298 K": 20.6, "600 K": 23.5, "1000 K": 24.4}, "isochoric_specific_heat_at_298_K_J_per_g_K": 0.407, "mean_on_site_force_constant_N_per_m": {"Ba": 78, "Co": 145, "Se": 556, "Cl": 49, "O": 218}, "rms_displacement_along_one_axis_at_298_K_Å": {"Ba": 0.103, "Co": 0.095, "Se": 0.093, "Cl": 0.124, "O": 0.117}, "rms_displacement_along_one_axis_at_0_K_Å": {"Ba": 0.04, "Co": 0.044, "Se": 0.04, "Cl": 0.061, "O": 0.064}, "rms_displacement_by_axis_at_298_K_Å": {"Ba": {"a": 0.095, "b": 0.111, "c": 0.103}, "Co": {"a": 0.107, "b": 0.097, "c": 0.079}, "Se": {"a": 0.1, "b": 0.094, "c": 0.085}, "Cl": {"a": 0.119, "b": 0.132, "c": 0.122}, "O": {"a": 0.116, "b": 0.123, "c": 0.111}}}, "structure": {"cell": {"a": 6.781, "b": 12.687, "c": 5.398}, "sites": [["Ba", "4g", 0.2981, 0.269, 0], ["Co", "2a", 0, 0, 0], ["Se", "4g", 0.2459, 0.5728, 0], ["Cl", "4g", 0.3218, 0.897, 0], ["O", "4g", 0.0881, 0.6745, 0], ["O", "8h", 0.1005, 0.1086, 0.2599]], "relaxed_in": "r²SCAN+U (U = 2.3 eV on Co)", "starting_structure": "a measured one from the Crystallography Open Database"}, "ground_state": {"method": "r²SCAN+U", "program": "dft", "energy_above_hull_meV_per_atom": 0, "magnetic_order": "antiferromagnetic"}, "notes_on_the_results": {"notes": ["The zone's boundary is listed only where a wave doubles the cell. The softest mode there has 47% of its kinetic energy on Ba, 22% on Se and 15% on O, and moves the atoms mostly along c.", "The forces are those of its calculated antiferromagnetic order at 0 K."]}, "run_times": {"this_property": ["r²SCAN+U single point, 181 runs (spin-polarised): from 29 s (52 atoms, 16 k-points) to 3.0 min (104 atoms, 8 k-points) on 16 vCPUs (AMD EPYC), summing to 4.3 h.", "PBEsol+U single point, 2 runs (52 atoms, 12 k-points, spin-polarised): 50 to 54 s each on 4 vCPUs (AMD EPYC).", "PBEsol+U single point (52 atoms, 54 k-points, spin-polarised): 46 s on 16 vCPUs (AMD EPYC).", "PBEsol+U search for the lowest filling of the orbitals (52 atoms, 4 k-points, spin-polarised, light settings): 2.8 min on 16 vCPUs (AMD EPYC).", "PBEsol+U relaxation (52 atoms, 12 k-points, spin-polarised, 7 steps): 45 s on 16 vCPUs (AMD EPYC).", "PBEsol+U single point with band energies, 3 runs (52 atoms, 54 k-points, spin-polarised): from 53 s (bands at 10 k-points) to 2.9 min (bands at 39 k-points) on 16 vCPUs (AMD EPYC), summing to 5.0 min.", "PBEsol+U DFPT permittivity and Born charges with their ground state (52 atoms, 12 k-points, further k-points of its own for the field's response, spin-polarised): 4.0 min on 16 vCPUs (AMD EPYC).", "phonopy, phonon spectrum and thermal properties from given force constants (26 atoms): 6 s on 4 vCPUs (AMD EPYC).", "phonopy, phonon density of states from given force constants (26 atoms): 3 s on 4 vCPUs (AMD EPYC).", "phonopy, phonon dispersion from given force constants (26 atoms): 2 s on 4 vCPUs (AMD EPYC).", "Together these used 72 vCPU-hours."]}}